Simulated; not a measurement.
{"formula": "Y3Pd2Zn7", "space_group": "R-3m", "property": "optical response and colour of a metal", "method": {"name": "r²SCAN", "program": "dft", "known_error": "In our tests on 21 metals, its reflectance near 633 nm missed the measured one by 4 percentage points in the median, but by 19 to 28 in copper, TiN and AuAl₂, and in an earlier test by 38 in VN."}, "notes": ["The spectrum is that of independent particles, without local fields or spin–orbit coupling. The free electrons' damping isn't calculated, but taken as 0.1 eV. The transitions between bands are smeared by 0.1 eV, and their lifetimes, which would smooth peaks and dips, are left out.", "A reflectance is a flat surface's at normal incidence, and the colour is that of its mirror reflection in daylight. They and ε are means over polarisations. The film is free-standing and has that mean ε, and the sunlight is AM1.5G. The sphere is far smaller than the wavelength, and a value for a range is a mean over photon energy. The dip is the lowest clear local minimum from 390 to 750 nm, and its place is only rough.", "The lowest plasmon is taken as the first energy at which ε₁ rises through zero with an ε₂ under 2, or under 5 if that zero is sharp. The strongest peak of energy loss can lie far higher. Over 8 eV ε₁ often grazes zero, so the plasmon can be many eV wide, and another zero could have counted. Its energy hasn't been tested against measurement."], "values": {"unscreened_plasma_energy_of_free_electrons_eV": 4.14, "polarisation_of_plasmon_and_onset": "none, as they are those of the mean ε", "lowest_plasmon_eV": 12.81, "interband_onset_eV": null, "reflectance_percent": {"450 nm": 37, "550 nm": 57, "633 nm": 69, "650 nm": 71}, "permittivity_at_633_nm": {"ε1": -9.9, "ε2": 8.4}, "dip_in_reflectance": {"wavelength_nm": 440, "reflectance_percent": 36}, "interband_ε2": {"0.5 eV": 134, "0.75 eV": 70, "1 eV": 40, "1.25 eV": 23, "1.5 eV": 14, "2 eV": 8.0, "3 eV": 8.5, "5 eV": 7.6}, "plasmonic_quality_−ε1/ε2_at_633_nm": 1.2, "colour_CIELAB": {"L*": 81, "a*": 4, "b*": 20, "C*": 20}, "sunlight_absorbed_by_an_opaque_piece_percent": 31, "daylight_through_a_10_nm_film_percent": 46, "width_of_hyperbolic_range_eV": 0.0, "absorption_of_a_small_sphere_in_water_um2_per_um3": {"400 to 700 nm": 29, "700 to 1350 nm": 3.5}, "mean_interband_ε2_from_800_to_2500_nm": 49}, "structure": {"cell": {"a": 5.34, "c": 26.039}, "sites": [["Y", "3a", 0, 0, 0], ["Y", "6c", 0, 0, 0.1432], ["Pd", "6c", 0, 0, 0.3343], ["Zn", "3b", 0, 0, 0.5], ["Zn", "18h", 0.1652, 0.8348, 0.2517]], "relaxed_in": "r²SCAN", "starting_structure": "a calculated one from the Alexandria database"}, "ground_state": {"method": "r²SCAN", "program": "dft", "energy_above_hull_meV_per_atom": 69, "magnetic_order": "none"}, "notes_on_the_results": {"notes": ["The free electrons' plasma energy is 4.14 eV (4.1 across c and 4.2 along c). The mean ε₁ first rises through zero at 2.77 eV, but with an ε₂ of 6.9 that is too damped to count as a plasmon. The lowest zero that is sharp, or has little loss, is the plasmon at 12.81 eV.", "Up to 8 eV, the mean ε₂ of the transitions between bands has a local peak of 11 at 3.6 eV. It is already over 1 at 0.3 eV, the lowest energy that is looked at, so no onset is given. A clear window, in which it stays under 1 just above the plasmon, is looked for only where the plasmon lies under 5 eV.", "At 633 nm, depending on the polarisation, it reflects 67% across c and 73% along c, a contrast of 6 points.", "Between 0.5 and 5 eV, a small sphere of it in water absorbs with its most prominent peak at 2.61 eV, where its cross-section for each volume is 38 μm² per μm³ and ε is −3.4 + 7.1i for the polarisation that absorbs most. By 5 eV that cross-section has risen further, to 69. The sphere's plasmon needs ε₁ near −3.5 and a small ε₂.", "From 2.70 eV to 3.19 eV, ε₁ is negative for one polarisation and positive for another. But to count as hyperbolic it has to be larger in size than ε₂ in both, and no such range is 0.05 eV wide. Within that stretch it comes nearest at 2.83 eV, where ε is 1.6 + 7.4i across c and −1.4 + 6.8i along c."]}, "run_times": {"this_property": ["r²SCAN single point with independent-particle optics (12 atoms, 256 k-points, 167 bands, k·p interpolation between the k-points): 1.9 min on 4 vCPUs (AMD EPYC)."]}}